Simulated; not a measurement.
{"formula": "CeIrGe3", "space_group": "I4mm", "property": "altermagnetism and spin splitting", "method": {"name": "r²SCAN", "program": "dft", "known_error": "Its classing of a given order agreed with a second analysis for all 137 antiferromagnets in our tests, so it is as sure as the calculated order and structure."}, "notes": ["These values belong to the calculated collinear order, which may well not be the real one, and another order would have others.", "In the calculated order, spins are opposed in half of the Ce–Ce pairs at 4.42 Å and in half at 5.92 Å. The real crystal's pattern can be another.", "The values leave out spin–orbit coupling.", "The remaining notes are on the crystal's structure and ground state.", "r²SCAN leaves the 4f electron of trivalent Ce at the Fermi level, which can make an insulator a metal. A partly filled 4f shell has several states in r²SCAN, and a calculation can end in one that is up to 0.1 eV per atom above the lowest.", "r²SCAN can give a metal moments that are too large, or that the real one lacks, and can choose the wrong order."], "values": {"is_altermagnet": false, "largest_spin_moment_within_a_sphere_μB": 0.97}, "measured": ["Measured: ordered moment 0.62 μB (for Ce, 1.5 K, powder neutron diffraction)."], "structure": {"cell": {"a": 4.419, "c": 10.062}, "sites": [["Ce", "2a", 0, 0, 0], ["Ir", "2a", 0, 0, 0.3387], ["Ge", "2a", 0, 0, 0.5767], ["Ge", "4b", 0, 0.5, 0.2346]], "relaxed_in": "r²SCAN", "starting_structure": "a calculated one from the Materials Project"}, "ground_state": {"method": "r²SCAN", "program": "dft", "energy_above_hull_meV_per_atom": 0, "magnetic_order": "antiferromagnetic"}, "notes_on_the_results": {"notes": ["It isn't an altermagnet, since a translation takes one spin's atoms to the other's, which makes the two spins' bands the same at every k-point. None of the orders that were searched is one."]}}